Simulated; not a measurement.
{"formula": "LuPt2Si2", "space_group": "P4/nmm", "property": "phonon-limited electrical resistivity", "method": {"name": "An attempt at harmonic phonons and their coupling to the electrons by linear response in r²SCAN, without spin–orbit coupling, and then at the Boltzmann equation, whose result our own script scales to the converged plasma energy", "program": "dft", "known_error": "In our tests, several metals that have been made had an imaginary phonon in PBEsol, and of the 48 that didn't, three had one in r²SCAN."}, "notes": ["The DFT code relaxed the crystal again in r²SCAN, where its volume is the same. Linear response gave its harmonic phonons and their coupling to the electrons, on a mesh that stands for a supercell 12 Å wide. The electrons' smearing of 0.4 eV, with which the phonons were calculated, can hide a weak charge-density wave. For the sums over the Fermi surface, the phonons and their coupling were interpolated onto a much denser mesh.", "Spin–orbit coupling is left out, which may matter with Pt."], "caution": "Some of these results are doubtful; see the notes after them.", "structure": {"origin_choice": 2, "cell": {"a": 4.091, "c": 10}, "sites": [["Lu", "2c", 0.25, 0.25, 0.2489], ["Pt", "2a", 0.75, 0.25, 0], ["Pt", "2c", 0.25, 0.25, 0.6279], ["Si", "2b", 0.75, 0.25, 0.5], ["Si", "2c", 0.25, 0.25, 0.8632]], "relaxed_in": "r²SCAN", "starting_structure": "a calculated one from the Open Quantum Materials Database"}, "values": {"resistivity_300K_microohm_cm": null}, "ground_state": {"method": "r²SCAN", "program": "dft", "energy_above_hull_meV_per_atom": 0, "magnetic_order": "none"}, "notes_on_the_results": {"notes": ["No value is given. In r²SCAN it has an imaginary harmonic phonon, of 2.1i meV at q = (0.25, 0, 0.5) in the reciprocal axes of the cell that is given. The crystal may distort, or be held by its atoms' own motion, or the functional may be wrong. A mode this small can also come from too few k-points. In that phonon, Pt has 64% of the atoms' mean square displacement and Si 33%. That displacement is 100% in the plane of a and b. Of the mean square motion between Pt and its nearest neighbours (Si), 7% is along the bonds and the rest across them. The interpolated phonons have a larger imaginary one, of 3.1i meV, which may be a real instability or the interpolation's fault. There were 2 runs, in which the phonons' mesh, the k-points and the Fermi surface's mesh stood for supercells of the following widths. At 12, 35 and 93 Å, some phonons came out imaginary between the calculated wavevectors, and λ was 0.72. At 15, 31 and 92 Å, a calculated phonon was imaginary, at 2.1i meV. The last run that gave numbers is the one at 12, 35 and 93 Å.", "The run's numbers follow all the same. They may be far off.", "By the Boltzmann equation, phonons give a perfect crystal 31.2 μΩ cm at 300 K, as the inverse of its mean conductivity. It is 28.7 in the plane of a and b, and 37.7 along c.", "Carriers, in r²SCAN: a plasma energy of 5.10 eV, 0.45 states per eV per atom at the Fermi level, and a root mean square speed of 0.61 × 10⁶ m/s. The plasma energy is a root mean square over directions. It is 5.39 in the plane of a and b, and 4.46 along c.", "Scattering: λ = 0.72, and λ_tr = 0.74 with each collision counted by how much it turns the current. Half of λ_tr comes from phonons under 9.7 meV. The lifetime, by Drude's formula, is 6.03 fs.", "In μΩ cm, the resistivity is 1207 λ_tr over the square of the plasma energy in eV, times 0.96 for how fully 300 K excites the phonons, and times 0.95 for the rest: the current favours the states that scatter least, and the bands change within kT of the Fermi level. With only the temperature and the phonons' excitation changed, as in Ziman's formula, it rises by 0.358% per K at 300 K, and falls to 5.97 μΩ cm at 77 K, where that formula errs high. Half of the resistivity at 77 K comes from phonons under 8.9 meV.", "The mean free path, weighted by the current, is 4.53 nm. A square wire 8 nm wide along a, the best of three directions at right angles, would have 41.5 μΩ cm, if its walls scatter every electron diffusely. Wires in other directions may differ: in our two tests on cubic metals, they gave up to 7% more in NiAl, and about twice as much in ReO₃.", "By Drude's formula, the resistivity is scaled from the plasma energy on the Fermi surface's mesh to the converged one. The mean free path isn't scaled, and its change with the mesh isn't given. With an eighth of the points on the mesh for the Fermi surface, the resistivity comes out 2% higher, and the wire's differs by 1%. The full mesh's density of states is within 3% of the converged one. These numbers are from the run at 12, 35 and 93 Å. At q = (0, 0, 0.5), q = (0.5, 0, 0.5) and q = (0.5, 0.5, 0.5) in the reciprocal axes of the cell that is given, where a distortion would double the primitive cell, the phonons are merely interpolated, so an instability there could be missed. The usual correction of the interpolated phonons, from a finer mesh of k-points, couldn't be had, so they are interpolated plainly, which can put λ a fifth or more off."]}, "run_times": {"this_property": ["r²SCAN single point, 2 runs (10 atoms): 10 s (64 k-points) and 25 s (576 k-points) on 4 vCPUs (Intel Xeon).", "r²SCAN relaxation (10 atoms, 256 k-points, 2 steps): 4 s on 16 vCPUs (AMD EPYC).", "r²SCAN DFPT electron–phonon coupling with its ground state, Boltzmann resistivity and Eliashberg equations (10 atoms, 216 k-points, 8-point q-mesh, 4,096-point fine k- and q-mesh): 23 min on 60 vCPUs (Intel Xeon).", "r²SCAN DFPT electron–phonon coupling with its ground state, Boltzmann resistivity and Eliashberg equations, completed despite an imaginary phonon (10 atoms, 128 k-points, 16-point q-mesh, 3,456-point fine k- and q-mesh): 31 min on 60 vCPUs (Intel Xeon).", "Together these used 54 vCPU-hours."]}}